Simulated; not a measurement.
{"formula": "BaCa4Ag5", "space_group": "P4/mmm", "property": "orbital make-up of the electronic states", "method": {"name": "r²SCAN, with Löwdin's projections of the states", "program": "our DFT code", "known_error": "In our tests on 61 crystals, our DFT code and VASP agreed within 0.05 eV on a centre and 1 point on a share nine times in ten, but another choice of orbitals often changes a share by 10 to 60% of itself, and typically moves a centre by 0.1 eV, or by 0.3 for an early metal's d and 0.7 for a metal's p."}, "notes": ["Our DFT code projects the states on free atoms' orbitals, made orthogonal by Löwdin's method, and our own script averages over energy, so counts and shares are approximate.", "A shell's centre is the mean energy of the middle 80% of its filled states, over all its element's atoms, and its marks are the means around their 10% and 90% points. Its count includes its share of the bonds, so a formally empty shell has one too.", "Energies are from the Fermi level, and states are counted down to −12 eV, or −17 for Ba 5p. A shell may have gaps between its marks, so its centre is a mean and needn't be a level. Weight in a distant band can pull a mark far out, and the centre too.", "Densities of states are of both spins, and are converged to about 5%, except beside narrow peaks and in dips. Those at the Fermi level are averaged over about 0.1 eV, so beside a steep edge they take in its tail.", "The empty d shells of Ba and Ca are projected on for the shares, and not for the counts.", "The d shells of Ba and Ca are wide enough to take in part of the neighbours' states, so their weight at the Fermi level can be too high.", "These states are calculated without spin–orbit coupling, which would split Ba 5p."], "caution": "Some of these results are doubtful; see the notes after them.", "structure": {"cell": {"a": 3.774, "c": 18.677}, "sites": [["Ba", "1a", 0, 0, 0], ["Ca", "2g", 0, 0, 0.2119], ["Ca", "2g", 0, 0, 0.4041], ["Ag", "1d", 0.5, 0.5, 0.5], ["Ag", "2h", 0.5, 0.5, 0.1235], ["Ag", "2h", 0.5, 0.5, 0.3065]], "relaxed_in": "r²SCAN", "starting_structure": "a calculated one from the Alexandria database"}, "values": {"filled_shells": {"Ba 5p": {"electrons_per_atom": 6.0, "centre_eV": -14.3, "lower_mark_eV": -14.8, "upper_mark_eV": -13.9}, "Ag 4d": {"electrons_per_atom": 9.9, "centre_eV": -5.01, "lower_mark_eV": -5.3, "upper_mark_eV": -4.7}}, "states_at_the_fermi_level_per_eV_per_atom": 0.72, "mean_states_per_eV_per_atom_in_ranges_from_the_fermi_level": {"−1.5 to 0 eV": 0.35, "−0.3 to 0 eV": 0.63, "0 to 0.3 eV": 0.76, "0 to 1.5 eV": 0.69}, "shares_at_the_fermi_level_percent": {"Ca 3d": 41, "Ba 5d": 17, "Ag 4d": 2, "the rest": 41}, "states_at_the_fermi_level_per_eV_per_atom_of_its_element": {"Ba 5d": 1.21, "Ca 3d": 0.73, "Ag 4d": 0.031}}, "ground_state": {"method": "r²SCAN", "program": "our DFT code", "energy_above_hull_meV_per_atom": 39, "magnetic_order": "none"}, "notes_on_the_results": {"notes": ["Within 1.5 eV of the Fermi level the density of states, per eV and atom and averaged over about 0.1 eV, is highest (0.78) at +0.25 eV. Within 1.5 eV of the Fermi level it is lowest (0.20) at −1.15 eV.", "The rest of the states lies in shells that aren't named, such as most elements' outer s, or in no orbital, as between the atoms. At the Fermi level it is so large that the named shells are a poor description. Most metals' empty p shells aren't projected on, so their neighbours' counts and shares take in part of that weight."]}, "run_times": {"this_property": ["Our DFT code, r²SCAN single point with density of states, 2 runs (10 atoms, 300 k-points, 1,156-point k-mesh for the density of states): 22 s each on 16 vCPUs (AMD EPYC).", "Of these, the runs added for the analysis of the shells (methods run: r²SCAN) used 5.9 vCPU-minutes.", "Of these, the runs added for the analysis of the Fermi level (methods run: r²SCAN) used 5.9 vCPU-minutes.", "A calculation may also rest on runs that weren't added for it."]}}